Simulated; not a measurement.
{"formula": "AgGaTe2", "space_group": "I-42d", "property": "point defect", "of": {"defect": "Mg on Ga's site"}, "method": {"name": "r²SCAN+rVV10 supercell at one k-point, searched from several starting structures in PBEsol, corrected for its size, and set against HSE06's band edges, with the energies of the states that are stable or nearly so from a larger supercell of 96 atoms", "program": "VASP 6.6.1, with our DFT code for the band edges and the permittivity, and pydefect 0.10.1 for the correction", "known_error": "Twenty-four acceptors' levels were 0.26 eV from measured ones on average, and mostly too deep; formation energies were 0.5 eV off for Schottky and Frenkel pairs, nearly all in halides, and a like calculation of neutral oxygen vacancies was 0.8 eV off; those tests had no larger supercell, with which 21 acceptors' error fell from 0.22 to 0.16 eV."}, "notes": ["Charges from +1 to −1 were calculated, in a supercell of 48 atoms whose images lie 11.7 Å apart. There, at one mean-value k-point, away from Γ, VASP relaxed nine defect structures with PBEsol, and then, with r²SCAN+rVV10, the best at each charge that the defect held. A relaxation stops, often at its first step in the second functional, once it is predicted to gain under 4 meV more in the first or 8 meV in the second, and that gain is counted. One that runs out of steps may have up to 50 meV left. The size correction (after Kumagai and Oba) uses a static permittivity of 11.9 to 12.3 by axis.", "Only the nearest neighbours are listed, so longer bonds may be left out.", "The remaining notes are on the crystal's structure and ground state.", "r²SCAN+rVV10 puts Cu's and Ag's filled d levels too high, so such a compound's gap is typically 0.6 to 1.1 eV too narrow, and can close.", "With spin–orbit coupling a gap in r²SCAN+rVV10 is usually too narrow, so it needn't be nearer the real one than the gap without."], "caution": "The crystal's structure or ground state is in some doubt; see the notes after the results.", "structure": {"cell": {"a": 6.327, "c": 12.049}, "sites": [["Ag", "4a", 0, 0, 0], ["Ga", "4b", 0, 0, 0.5], ["Te", "8d", 0.2685, 0.25, 0.125]], "relaxed_in": "r²SCAN+rVV10", "starting_structure": "a measured one from the Crystallography Open Database"}, "values": {"host_band_gap_eV": 1.24, "stable_charges": [0, -1], "transition_levels": [{"charges": "0/-1", "above_valence_band_eV": 0.03, "below_conduction_band_eV": 1.21, "kind": "shallow acceptor"}], "formation_energy_with_fermi_level_at_valence_band_top_eV": {"0": 0.75, "-1": 0.79}, "formation_energy_with_fermi_level_in_mid_gap_eV": 0.17, "growth_for_these_energies": {"favours_the_defect": "most", "chemical_potentials_from_elements_at_0_K_eV": {"Mg": -1.97, "Ga": -0.95}, "in_equilibrium_with": ["solid Ag₂Te from the Materials Project", "solid MgTe from the Materials Project", "solid MgTe₂ from the Materials Project"]}}, "ground_state": {"method": "r²SCAN+rVV10", "program": "our DFT code", "energy_above_hull_meV_per_atom": 0, "magnetic_order": "none"}, "notes_on_the_results": {"notes": ["Aligned by the mean electrostatic potential, HSE06's valence-band top lies 0.27 eV below r²SCAN+rVV10's, and its conduction-band bottom 0.22 eV above r²SCAN+rVV10's, whose gap is 0.76 eV with the supercell's settings. These values leave out spin–orbit coupling, which narrows the ground state's gap by 0.18 eV. Unless it is said below, a deep level stays put while those edges move, so its depth changes by that edge's shift.", "With r²SCAN+rVV10, VASP also relaxed the states that are stable or nearly so in a larger supercell, of 96 atoms whose images lie 14.7 Å apart, and corrected them likewise. That changed their energies by −0.02 eV at −1. The results include those changes, while the structures and any other state's energy are the first cell's. Counting from the valence-band top, the first cell alone gave (0/−1) shallow, about 0.033 eV from the valence-band top by a hydrogen-like model.", "The level (0/−1) is shallow: no deeper state of its hole was found by a search that began in PBEsol, and a hydrogen-like model with a calculated band mass of 0.35 free-electron masses binds it by roughly 0.033 eV.", "At a charge of −1, it has 4 Te at 2.73 Å, where Ga had 4 Te at 2.63 Å.", "With the Fermi level less than 0.46 eV below the conduction-band bottom its energy is below zero, so it would form until it had pushed the Fermi level back.", "The remaining notes are on the crystal's structure and ground state.", "Learned potentials relaxed some other structures of this formula and put them higher, and DFT didn't calculate them, so one may still be lower."]}, "run_times": {"this_property": ["Our DFT code, r²SCAN single point, 2 runs (8 atoms): 6 s (36 k-points) and 11 s (147 k-points) on 4 vCPUs (AMD EPYC).", "Our DFT code, r²SCAN single point with band energies, 3 runs (8 atoms): from 11 s (5×5×5 k-mesh, bands at 3 k-points) to 21 s (5×5×5 k-mesh, bands at 61 k-points) on 4 vCPUs, summing to 43 s.", "Our DFT code, HSE06 single point with band energies (8 atoms, 75 k-points, bands at 1 k-point): 46 s on 16 vCPUs (Intel Xeon 6975P-C).", "Our DFT code, HSE06 single point (8 atoms, 75 k-points): 53 s on 16 vCPUs (Intel Xeon).", "Our DFT code, r²SCAN DFPT Γ-point phonons, permittivity and Born charges with their ground state (8 atoms, 147 k-points, further k-points of its own for the field's response): 2.3 min on 16 vCPUs (AMD EPYC).", "pydefect, finite-size charge corrections, 9 runs: 2 to 3 s each on 4 vCPUs, summing to 19 s.", "Its runs, timed or not, include those on the perfect crystal, and any on an element, but not those behind its hull of competing phases."]}}